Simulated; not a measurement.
{"material": "P4₁32 Nb₃Al₂C(110) on Pm-3m LuMg(110)", "family": "joints between two conductors", "design": {"substrate": "LuMg", "film": "Nb3Al2C", "fit": 1}, "method": "One abrupt interface between two stoichiometric slabs in vacuum, at 0 K, with the film strained to the substrate. Indices are on the axes of each space group's standard setting. Each crystal was relaxed beforehand in r²SCAN+rVV10 in VASP. The learned potential PET-MAD ranked its faces and endings, and with D3 chose the arrangement, and but for magnetic metals and some other magnets set the film's thinning and inner displacements and each slab's far face, which DFT holds as they are. r²SCAN+rVV10 in our DFT code (PAW, 480 eV, dipole correction) relaxed up to 6 Å on each side of the interface, and the same atoms of each slab alone, for up to three pairs of endings. The values are those of the pair with the highest work of separation less the cost of its two cuts, which is the potential's less what the bare slabs gain in DFT.", "check_against_measurements": {"summary": "The works were compared with published values for 30 pairs. The 6 pairs of solid elements, whose values rest on estimated surface energies, were 0.27 J/m² off (root mean square), but the 24 of a metal on a carbide, nitride or boride, mostly measured as liquid drops and then raised by 28% (the median by which the solid metals' calculated surface energies exceed their liquids' measured surface tensions), were 1.3 J/m² too high on average, and their differences hardly beat predicting none (1.15 against 1.26 J/m²). The work functions of 41 faces, nearly all of elements, were 0.31 eV off, and 0.11 eV too low on average. Works between other compounds, and the distance, are unchecked. About a fifth of the library was added after this comparison: most of its magnets, ordered alloys and semimetals, every crystal of over 24 atoms, and those with Pr, Nd or a noble gas.", "properties": {"work of separation": {"bar": "missed, with an error in a change of 1.18 J/m², against a bar of 0.45 and 1.44 for predicting no change", "least_change_taken_as_resolved": "1.45 J/m²"}, "contact potential": {"bar": "missed, with an error in a change of 0.41 eV, against a bar of 0.30 and 0.82 for predicting no change", "least_change_taken_as_resolved": "0.45 eV"}}}, "known_limit": "Where our DFT code holds a lanthanide's 4f shell in the core, it uses pslibrary's PAW files with an added f projector. That projector was set by agreement with VASP, so a repeat in VASP isn't wholly independent.", "warnings": ["The 4f electrons of Lu are held in the core, as for a trivalent atom, by pslibrary's PAW files with an added f projector that was set by agreement with VASP.", "Nothing tests how far the two crystals would react in time, or whether this interface could be grown. Other faces, endings or oxygen contents can give very different values."], "caution": "Some of these results are doubtful; see the notes after them.", "substrate": {"formula": "LuMg", "space_group": "Pm-3m", "lattice_lengths_A": [3.71, 3.71, 3.71], "face": "(110)", "cells_in_the_ending": 1, "outer_planes_before_relaxing": "LuMg, LuMg at 2.6 Å", "on_the_relaxed_bare_face": "each element's outermost atom lies at a depth of 0.0 Å for Mg and 0.3 Å for Lu", "bare_work_function_eV": 3.9}, "film": {"formula": "Nb3Al2C", "space_group": "P4_132", "lattice_lengths_A": [7.081, 7.081, 7.081], "face": "(110)", "cells_in_the_ending": 1, "outer_planes_before_relaxing": "Al₂C, Nb₂ at 0.4 Å, Nb at 0.8 Å, Nb₂C₂ at 1.3 Å", "on_the_relaxed_bare_face": "each element's outermost atom lies at a depth of 0.0 Å for Al, 0.2 Å for C and 0.5 Å for Nb", "note": "The lattice lengths are the unstrained crystal's, and the bare levels the strained film's.", "bare_work_function_eV": 4.35}, "fit": "1 cell of Nb₃Al₂C(110) on 4 of LuMg(110), with [001] along [001], in 77.8 Å² and 112 atoms; the film is strained by +4.8% and +4.8% in the plane and −2.4% along its normal", "values": {"work_of_separation_J_per_m2": 3.09, "shortest_distance_across_A": 2.27, "contact_potential_eV": 0.45}, "standard_errors": {}, "definitions": {"work_of_separation_J_per_m2": "The energy to part the interface into two relaxed slabs, with the film still strained.", "shortest_distance_across_A": "The shortest distance between an atom of the substrate and one of the film.", "contact_potential_eV": "The film's work function less the substrate's, on the bare faces that join."}, "search": ["the learned potential PET-MAD, with D3's dispersion, relaxed 30 placings of 3 pairs of endings, and has a work of separation of 3.39 J/m² for this one", "LuMg ends, before relaxing and in one cell of its face, in LuMg, LuMg at 2.6 Å", "Nb₃Al₂C ends, before relaxing and in one cell of its face, in Al₂C, Nb₂ at 0.4 Å, Nb at 0.8 Å, Nb₂C₂ at 1.3 Å", "Nb₃Al₂C is chiral, and the search may have laid it in either hand"], "other_endings": ["in the same DFT with Nb₃Al₂C ending in Nb₂Al₂, Al₂C at 0.8 Å, Nb₂ at 1.3 Å, Nb at 1.7 Å, which ranks 0.22 J/m² behind: contact potential +0.23 eV and work of separation 2.67 J/m², with a bare work function of 4.13 eV for Nb₃Al₂C and C–Mg nearest across (its joined cell's furthest atom, of Lu, moved 1.63 Å; less sure, for a rearranged joined cell)", "in the same DFT with Nb₃Al₂C ending in Nb₂Al₂, Nb₂Al₂ at 1.0 Å, Al₂C at 1.8 Å, Nb₂ at 2.2 Å, which ranks 0.25 J/m² behind: contact potential +0.11 eV and work of separation 2.82 J/m², with a bare work function of 4.01 eV for Nb₃Al₂C and Al–Mg nearest across (its joined cell's furthest atom, of Lu, moved 0.48 Å)"], "bonding": "shortest distance across 2.27 Å (C–Lu, the film's atom first); contacts within 1.17 times their covalent radii and 0.7 Å of both atoms' shortest: C–Lu 5.1 per nm² at 2.27–2.31 Å, Al–Mg 5.1 per nm² at 2.70–2.82 Å, Nb–Mg 15.4 per nm² at 3.03–3.34 Å", "structure": {"cell_A": [[7.419, 0.0, 0.0], [0.0, 10.493, 0.0], [0.0, 0.0, 40.32]], "symbols": "Lu Mg Lu Mg Lu Mg Lu Mg Lu Mg Lu Mg Lu Mg Lu Mg Lu Mg Lu Mg Lu Mg Lu Mg Lu Mg Lu Mg Lu Mg Lu Mg Lu Mg Lu Mg Lu Mg Lu Mg Al Al Nb Nb Nb Nb Al Al Al Al C Nb Nb Nb Nb Nb C C Nb Nb Nb Al Al C Al Al Nb Nb Nb Nb Al Al Al Al C Nb Nb Nb Nb Nb C C Nb Nb Nb Al Al C Al Al Nb Nb Nb Nb Al Al Al Al C Nb Nb Nb Nb Nb C C Nb Nb Nb Al Al C", "substrate_atoms": 40, "positions_from_the_learned_potential_A": [[0.0, 10.49, 7.46], [1.86, 2.62, 7.24], [7.42, 2.62, 9.84], [1.86, 10.49, 9.97], [0.0, 0.0, 12.5], [1.85, 2.62, 12.5], [7.29, 2.76, 15.31], [1.86, 0.0, 15.2], [0.6, 0.93, 18.23], [1.4, 3.83, 18.26], [0.0, 5.24, 7.46], [1.86, 7.87, 7.24], [7.42, 7.87, 9.84], [1.86, 5.25, 9.97], [0.0, 5.25, 12.5], [1.85, 7.87, 12.5], [0.14, 7.91, 14.98], [1.86, 5.25, 15.24], [6.9, 5.98, 17.51], [2.32, 6.67, 18.26], [3.71, 10.49, 7.46], [5.57, 2.62, 7.24], [3.71, 2.62, 9.84], [5.57, 10.49, 9.97], [3.71, 0.0, 12.5], [5.56, 2.62, 12.5], [3.56, 2.59, 14.99], [5.56, 0.0, 14.98], [3.1, 9.57, 18.23], [5.16, 1.47, 17.41], [3.71, 5.24, 7.46], [5.57, 7.87, 7.24], [3.71, 7.87, 9.84], [5.57, 5.25, 9.97], [3.71, 5.25, 12.5], [5.56, 7.87, 12.5], [3.84, 7.74, 15.31], [5.57, 5.25, 14.83], [4.23, 4.53, 17.51], [5.97, 9.03, 17.41], [2.19, 1.3, 33.08], [1.52, 9.22, 33.08], [3.25, 4.45, 32.84], [0.44, 6.03, 32.84], [6.89, 1.0, 32.17], [4.24, 9.49, 32.17], [6.03, 3.96, 32.2], [5.09, 6.54, 32.2], [4.19, 2.03, 31.51], [6.94, 8.47, 31.51], [1.85, 5.25, 31.54], [1.23, 3.02, 31.08], [2.48, 7.48, 31.09], [1.85, 0.0, 30.58], [3.64, 4.77, 30.27], [0.07, 5.73, 30.26], [7.41, 1.3, 30.2], [3.72, 9.21, 30.2], [5.57, 0.0, 29.84], [4.94, 7.4, 29.41], [6.19, 3.1, 29.4], [0.41, 8.42, 29.0], [3.29, 2.08, 29.0], [5.56, 5.25, 29.12], [2.27, 6.57, 28.32], [1.44, 3.94, 28.32], [3.11, 9.62, 28.16], [0.59, 0.87, 28.16], [6.82, 6.12, 27.43], [4.31, 4.38, 27.43], [5.96, 9.19, 27.28], [5.16, 1.32, 27.28], [4.14, 7.32, 26.6], [6.99, 3.18, 26.6], [1.85, 0.0, 26.54], [1.23, 8.31, 26.16], [2.48, 2.18, 26.16], [1.85, 5.25, 25.77], [3.71, 10.04, 25.36], [7.42, 0.46, 25.36], [7.42, 6.56, 25.36], [3.71, 3.94, 25.36], [5.56, 5.25, 24.95], [4.94, 2.18, 24.55], [6.18, 8.32, 24.55], [0.44, 3.17, 24.12], [3.27, 7.33, 24.12], [5.56, 0.0, 24.18], [2.25, 1.31, 23.43], [1.46, 9.19, 23.43], [3.1, 4.4, 23.29], [0.61, 6.1, 23.29], [6.82, 0.87, 22.55], [4.31, 9.62, 22.54], [5.96, 3.95, 22.42], [5.16, 6.56, 22.42], [4.15, 2.08, 21.76], [6.98, 8.42, 21.76], [1.85, 5.25, 21.58], [1.21, 3.08, 21.29], [2.5, 7.42, 21.29], [1.86, 0.0, 20.87], [3.76, 4.8, 20.51], [7.37, 5.69, 20.51], [7.42, 1.35, 20.45], [3.71, 9.14, 20.45], [5.57, 0.0, 20.12], [4.98, 7.42, 19.76], [6.15, 3.08, 19.76], [0.38, 8.42, 19.31], [3.33, 2.08, 19.32], [5.56, 5.25, 19.24]], "relaxed_positions_A": [[0.0, 10.49, 7.46], [1.86, 2.62, 7.24], [7.42, 2.62, 9.84], [1.86, 10.49, 9.97], [0.0, 0.0, 12.5], [1.85, 2.62, 12.5], [7.26, 2.73, 15.4], [1.86, 0.0, 15.22], [0.63, 0.97, 18.33], [1.39, 3.87, 18.45], [0.0, 5.24, 7.46], [1.86, 7.87, 7.24], [7.42, 7.87, 9.84], [1.86, 5.25, 9.97], [0.0, 5.25, 12.5], [1.85, 7.87, 12.5], [0.12, 7.92, 15.0], [1.85, 5.25, 15.29], [6.9, 5.99, 17.59], [2.32, 6.63, 18.45], [3.71, 10.49, 7.46], [5.57, 2.62, 7.24], [3.71, 2.62, 9.84], [5.57, 10.49, 9.97], [3.71, 0.0, 12.5], [5.56, 2.62, 12.5], [3.59, 2.58, 15.0], [5.56, 0.0, 15.03], [3.08, 9.53, 18.33], [5.12, 1.43, 17.5], [3.71, 5.24, 7.46], [5.57, 7.87, 7.24], [3.71, 7.87, 9.84], [5.57, 5.25, 9.97], [3.71, 5.25, 12.5], [5.56, 7.87, 12.5], [3.87, 7.77, 15.4], [5.56, 5.25, 14.87], [4.23, 4.51, 17.58], [6.0, 9.07, 17.5], [2.19, 1.3, 33.17], [1.52, 9.22, 33.17], [3.25, 4.45, 32.93], [0.44, 6.03, 32.93], [6.89, 1.0, 32.25], [4.24, 9.49, 32.25], [6.03, 3.96, 32.28], [5.09, 6.54, 32.29], [4.19, 2.03, 31.59], [6.94, 8.47, 31.6], [1.85, 5.25, 31.63], [1.23, 3.02, 31.17], [2.48, 7.48, 31.17], [1.85, 0.0, 30.67], [3.64, 4.77, 30.35], [0.07, 5.73, 30.35], [7.41, 1.29, 30.28], [3.72, 9.21, 30.29], [5.57, 0.0, 29.92], [4.94, 7.4, 29.49], [6.19, 3.1, 29.49], [0.41, 8.42, 29.09], [3.29, 2.08, 29.09], [5.56, 5.25, 29.2], [2.27, 6.57, 28.41], [1.44, 3.94, 28.4], [3.11, 9.62, 28.24], [0.59, 0.87, 28.24], [6.82, 6.12, 27.51], [4.31, 4.38, 27.51], [5.96, 9.19, 27.36], [5.16, 1.32, 27.36], [4.14, 7.32, 26.68], [6.99, 3.18, 26.68], [1.85, 0.0, 26.63], [1.23, 8.31, 26.25], [2.48, 2.18, 26.24], [1.85, 5.25, 25.85], [3.71, 10.04, 25.44], [7.42, 0.46, 25.44], [7.42, 6.56, 25.44], [3.71, 3.94, 25.44], [5.56, 5.25, 25.03], [4.94, 2.18, 24.64], [6.18, 8.32, 24.64], [0.43, 3.17, 24.2], [3.27, 7.33, 24.2], [5.56, 0.0, 24.26], [2.25, 1.3, 23.51], [1.46, 9.19, 23.51], [3.1, 4.39, 23.37], [0.61, 6.1, 23.37], [6.81, 0.88, 22.62], [4.32, 9.62, 22.62], [5.97, 3.95, 22.5], [5.16, 6.55, 22.51], [4.15, 2.08, 21.85], [6.97, 8.42, 21.85], [1.85, 5.25, 21.66], [1.22, 3.06, 21.36], [2.48, 7.44, 21.36], [1.85, 0.0, 20.97], [3.77, 4.79, 20.6], [7.35, 5.7, 20.6], [7.44, 1.33, 20.53], [3.69, 9.16, 20.53], [5.56, 0.0, 20.2], [4.97, 7.41, 19.84], [6.16, 3.08, 19.84], [0.37, 8.42, 19.42], [3.34, 2.08, 19.42], [5.56, 5.25, 19.27]], "largest_force_eV_per_A": 0.023}, "notes_on_the_results": {"warnings": ["The joined cell has rearranged, moving an atom of Mg in LuMg by 1.5 Å, and another search could end elsewhere."]}, "run_times": ["structure search with the learned potential PET-MAD and D3 (112 atoms): 285 s on 16 vCPUs (AMD EPYC).", "r²SCAN+rVV10 relaxation of a slab in our DFT code, 4 runs (40 to 112 atoms): 78 to 521 s each on 16 vCPUs (AMD EPYC).", "r²SCAN+rVV10 single point of a slab in our DFT code, 4 runs (40 to 112 atoms): 54 to 530 s each on 16 vCPUs (AMD EPYC).", "r²SCAN+rVV10 relaxation of a slab in our DFT code, 3 runs (72 atoms): 108 to 123 s each on 16 vCPUs (AMD EPYC, Intel Xeon).", "r²SCAN+rVV10 single point of a slab in our DFT code, 3 runs (72 atoms): 56 to 68 s each on 16 vCPUs (AMD EPYC)."]}